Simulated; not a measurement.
{"formula": "MgCdO2", "space_group": "I-42d", "property": "orbital make-up of the electronic states", "method": {"name": "r²SCAN, with Löwdin's projections of the states", "program": "our DFT code", "known_error": "In our tests on 61 crystals, our DFT code and VASP agreed within 0.05 eV on a centre and 1 point on a share nine times in ten, but another choice of orbitals often changes a share by 10 to 60% of itself, and typically moves a centre by 0.1 eV, or by 0.3 for an early metal's d and 0.7 for a metal's p."}, "notes": ["Our DFT code projects the states on free atoms' orbitals, made orthogonal by Löwdin's method, and our own script averages over energy, so counts and shares are approximate.", "A shell's centre is the mean energy of the middle 80% of its filled states, over all its element's atoms, and its marks are the means around their 10% and 90% points. Its count includes its share of the bonds, so a formally empty shell has one too.", "What a shell has below the lowest energy that is counted, as in the 2s bands of N, O and F, is left out, so its count can be short.", "In our tests against measurement (in arXiv:1505.05245 and arXiv:2007.11150), r²SCAN put the d states of Zn and Cd 1.6 to 3.2 eV too high.", "Energies are from the valence-band top, and states are counted down to −12 eV, or −17 for Cd 4d. A shell may have gaps between its marks, so its centre is a mean and needn't be a level. Weight in a distant band can pull a mark far out, and the centre too.", "The shares of the highest filled and the lowest empty state are means over any states that are degenerate with them. Those within 0.3 eV can differ, since a flatter band nearby can outweigh that state.", "The remaining notes are on the crystal's structure and ground state.", "The gap of an oxide of Zn, Cd, In or tetravalent Sn in r²SCAN is often half the real one."], "caution": "Some of these results are doubtful; see the notes after them.", "values": {"filled_shells": {"Cd 4d": {"electrons_per_atom": 10.0, "centre_eV": -6.21, "lower_mark_eV": -6.5, "upper_mark_eV": -4.8}, "O 2p": {"electrons_per_atom": 5.4, "centre_eV": -1.52, "lower_mark_eV": -3.8, "upper_mark_eV": -0.3}}, "shares_within_0.3_eV_of_the_valence_band_top_percent": {"O 2p": 89, "Cd 4d": 9, "the rest": 3}, "shares_within_0.3_eV_of_the_conduction_band_bottom_percent": {"O 2p": 14, "the rest": 85}, "shares_of_the_highest_filled_state_percent": {"O 2p": 89, "Cd 4d": 9, "the rest": 2}, "shares_of_the_lowest_empty_state_percent": {"O 2p": 9, "the rest": 91}}, "structure": {"cell": {"a": 4.856, "c": 9.39}, "sites": [["Mg", "4a", 0, 0, 0], ["Cd", "4b", 0, 0, 0.5], ["O", "8d", 0.2089, 0.25, 0.125]], "relaxed_in": "r²SCAN", "starting_structure": "a calculated one from the Alexandria database"}, "ground_state": {"method": "r²SCAN", "program": "our DFT code", "energy_above_hull_meV_per_atom": 111, "magnetic_order": "none"}, "notes_on_the_results": {"notes": ["The rest of the states lies in shells that aren't named, such as most elements' outer s, or in no orbital, as between the atoms. At the conduction-band bottom it is so large that the named shells are a poor description. Most metals' empty p shells aren't projected on, so their neighbours' counts and shares take in part of that weight.", "The remaining notes are on the crystal's structure and ground state.", "Another structure of this formula, one from OQMD in space group R-3m, lies 53 meV per atom below the crystal."]}, "run_times": {"this_property": ["Our DFT code, r²SCAN single point with density of states (8 atoms, 6×6×6 k-mesh, 13×13×13 k-mesh for the density of states): 10 s on 16 vCPUs (AMD EPYC)."]}}